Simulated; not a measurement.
{"formula": "CuInZrSe3", "space_group": "P2_1/m", "property": "spin–orbit splittings at the band edges", "method": {"name": "r²SCAN with spin–orbit coupling", "program": "dft", "known_error": "In our tests on 11 semiconductors with no atom heavier than tellurium, r²SCAN's split-off energies were typically 5% under the measured ones (in Carrier and Wei, arXiv:cond-mat/0403409), while its gaps are usually too narrow, and its spin splittings have had only one test against measurement (Sakano et al., arXiv:1205.3005)."}, "notes": ["The bands, and so the gap, were made self-consistent with spin–orbit coupling, with no atom moved.", "The crystal has an inversion, which with time reversal keeps every level twofold, so no band's spins are split.", "Coordinates of k are in the reciprocal axes of the conventional cell.", "The remaining notes are on the crystal's structure and ground state.", "r²SCAN puts Cu's and Ag's filled d levels too high, so such a compound's gap is typically 0.6 to 1.1 eV too narrow, and can close."], "values": {"r²SCAN_gap_without_the_coupling_eV": 0.35, "r²SCAN_gap_with_the_coupling_eV": 0.32, "valence_top_at": "zone-boundary point k = (0.5, 0, −0.5)", "conduction_bottom_at": "zone-boundary point k = (0.5, 0, 0)", "valence_spin_splitting_meV": 0, "valence_spin_splitting_coefficient_α_eV_Å": 0, "conduction_spin_splitting_meV": 0, "conduction_spin_splitting_coefficient_α_eV_Å": 0}, "structure": {"cell": {"a": 8.733, "b": 3.86, "c": 9.292, "beta": 110.12}, "sites": [["Cu", "2e", 0.0817, 0.25, 0.0988], ["In", "2e", 0.2167, 0.25, 0.7503], ["Zr", "2e", 0.6877, 0.25, 0.6658], ["Se", "2e", 0.1108, 0.25, 0.3681], ["Se", "2e", 0.5385, 0.25, 0.3473], ["Se", "2e", 0.7786, 0.25, 0.9663]], "relaxed_in": "r²SCAN", "starting_structure": "a calculated one from the Alexandria database"}, "ground_state": {"method": "r²SCAN", "program": "dft", "energy_above_hull_meV_per_atom": 61, "magnetic_order": "none"}, "notes_on_the_results": {"notes": ["Without the coupling, neither edge is a threefold level that lies clear of the other bands, so no split-off energy is given."]}, "run_times": {"this_property": ["r²SCAN+SOC single point with band energies (12 atoms, 63 k-points, with a search for the band edges over many further k-points): 19 s on 16 vCPUs (AMD EPYC)."]}}